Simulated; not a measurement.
{"formula": "Pb2YSbO6", "space_group": "Fm-3m", "property": "effective masses", "method": {"name": "r²SCAN without spin–orbit coupling or phonons, as the bare bands' conductivity masses, averaged over each edge's carriers at 300 K", "program": "The DFT code and BoltzTraP2 26.3.1", "known_error": "Without spin–orbit coupling, masses in compounds of Tl, Pb, Bi, Po or At can be far off, and in our tests on two lead chalcogenides were about four times the measured ones or more."}, "notes": ["The distance to the next band is the least at one k-point, among the states within 0.1 eV of the edge.", "Spin–orbit coupling on its heavy atoms can change the masses markedly.", "The remaining notes are on the crystal's structure and ground state.", "The gap in r²SCAN is typically 20 to 30% too narrow, by our tests.", "With spin–orbit coupling a gap in r²SCAN is usually too narrow, so it needn't be nearer the real one than the gap without."], "structure": {"cell": {"a": 8.333}, "sites": [["Pb", "8c", 0.25, 0.25, 0.25], ["Y", "4a", 0, 0, 0], ["Sb", "4b", 0.5, 0.5, 0.5], ["O", "24e", 0.2637, 0, 0]], "relaxed_in": "r²SCAN", "starting_structure": "a calculated one from the Materials Cloud three-dimensional crystals database, as copied in the data set Massive Atomic Diversity"}, "values": {"electron_mass_mₑ": 0.33, "electron_density_of_states_mass_mₑ": 0.71, "effective_density_of_conduction_states_at_300_K_per_cm3": 1.5e+19, "conduction_bottom_at": "X", "distance_to_the_next_conduction_band_eV": 1.76, "hole_mass_mₑ": 1.9, "hole_density_of_states_mass_mₑ": 8.7, "effective_density_of_valence_states_at_300_K_per_cm3": 6.4e+20, "valence_top_at": "X", "distance_to_the_next_valence_band_eV": 0.0}, "ground_state": {"method": "r²SCAN", "program": "dft", "energy_above_hull_meV_per_atom": 66, "magnetic_order": "none"}, "notes_on_the_results": {"notes": ["The remaining notes are on the crystal's structure and ground state.", "Another structure of this formula, a measured one (COD 4338415) in space group C2/c, lies 54 meV per atom below the crystal."]}, "run_times": {"this_property": ["r²SCAN single point with band energies, 3 runs (10 atoms, 4×4×4 k-mesh): from 7 s (bands at 20 k-points) to 15 s (bands at 120 k-points) on 4 vCPUs (AMD EPYC), summing to 32 s.", "r²SCAN single point with band energies, 3 runs (10 atoms, 4×4×4 k-mesh): from 5 s (bands at 213 k-points) to 10 s (bands at 320 k-points) on 16 vCPUs (AMD EPYC), summing to 23 s.", "BoltzTraP2, band interpolation and Boltzmann transport (10 atoms, 4 bands, 384 irreducible k-points): 12 s on 4 vCPUs (AMD EPYC).", "Together these used 9.1 vCPU-minutes."]}}